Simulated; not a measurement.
{"formula": "Ba8Bi4OF2", "space_group": "I4/mmm", "property": "Seebeck coefficient against doping and temperature", "of": {"carriers": "holes"}, "method": {"name": "Boltzmann equation at a constant relaxation time, on r²SCAN's bands with spin–orbit coupling and without rVV10", "program": "The DFT code and BoltzTraP2 26.3.1", "known_error": "In our tests on six undoped semimetals at 300 K, it had the wrong sign in four, and missed the measured coefficients by 9 to 177 μV/K. In later tests with the DFT code on ScAs and WSi₂, whose bands overlap by over 1 eV, it had the right signs, and missed their small coefficients by up to 7 μV/K. In our tests on 18 doped crystals with gaps under 1 eV in r²SCAN, it missed 76 measured coefficients by 24 μV/K in the median, and nine in ten by under 100. Our checks add no k-points between the lines that a note describes, so a value can occasionally be off by several times what they show, above all where many bands cross near an edge, as in a supercell."}, "notes": ["The undoped values hang on the gap, and the coefficient above all on the assumption that electrons and holes have the same relaxation time.", "Each mass is that of one parabolic band with as many holes and the same conductivity or Seebeck coefficient. Those are of the holes alone, and count the undoped crystal's own among them.", "While one sign of carrier conducts, the coefficient depends on how the relaxation time changes with energy, and not on its length. The second set of values has scattering in proportion to the density of states, which in doped crystals missed measurements by more, nearly always falling short, and sometimes had the wrong sign.", "Doping only moves the Fermi level in the static crystal's bands, which is crude at 10²¹ per cm³. Phonon drag and polarons are left out, and whether the crystal can be so doped or so heated isn't calculated.", "The remaining notes are on the crystal's structure and ground state.", "Without spin–orbit coupling, the gap in r²SCAN+rVV10 of a compound of Pb, Bi or Po can be far wider than the real one, as it is in PbTe and Bi₂Te₃.", "With spin–orbit coupling a gap in r²SCAN+rVV10 is usually too narrow, so it needn't be nearer the real one than the gap without."], "caution": "Some of these results are doubtful; see the notes after them.", "values": {"net_doping_per_cm3": [1e+18, 1e+19, 1e+20, 1e+21], "seebeck_coefficient_microvolt_per_K": {"300 K": [83, 128, 52, null], "600 K": [62, 91, 90, null], "900 K": [45, 61, 106, null]}, "seebeck_coefficient_with_scattering_by_density_of_states_microvolt_per_K": {"300 K": [98, 83, 26, null], "600 K": [56, 66, 42, null], "900 K": [26, 34, 45, null]}, "seebeck_coefficient_by_axis_microvolt_per_K": {"a": {"300 K": [82, 128, 52, null], "600 K": [62, 91, 90, null], "900 K": [44, 60, 106, null]}, "c": {"300 K": [161, 103, -50, null], "600 K": [135, 115, 12, null], "900 K": [133, 128, null, null]}}, "conductivity_over_relaxation_time_1e18_per_ohm_m_s": {"300 K": [0.81, 1.3, 7.7, null], "600 K": [2.2, 2.4, 7.1, null], "900 K": [3.7, 3.8, 6.6, null]}, "conductivity_over_relaxation_time_by_axis_1e18_per_ohm_m_s": {"a": {"300 K": [1.2, 2.0, 12, null], "600 K": [3.3, 3.6, 11, null], "900 K": [5.4, 5.6, 9.9, null]}, "c": {"300 K": [0.041, 0.074, 0.12, null], "600 K": [0.056, 0.068, 0.11, null], "900 K": [0.061, 0.067, 0.11, null]}}, "undoped_seebeck_coefficient_microvolt_per_K": {"300 K": 70, "600 K": 58, "900 K": 43}, "undoped_seebeck_coefficient_with_scattering_by_density_of_states_microvolt_per_K": {"300 K": 97, "600 K": 54, "900 K": 25}, "undoped_seebeck_coefficient_by_axis_microvolt_per_K": {"a": {"300 K": 68, "600 K": 58, "900 K": 42}, "c": {"300 K": 169, "600 K": 138, "900 K": 134}}, "undoped_conductivity_over_relaxation_time_1e18_per_ohm_m_s": {"300 K": 0.78, "600 K": 2.2, "900 K": 3.6}, "undoped_conductivity_over_relaxation_time_by_axis_1e18_per_ohm_m_s": {"a": {"300 K": 1.1, "600 K": 3.2, "900 K": 5.4}, "c": {"300 K": 0.038, "600 K": 0.055, "900 K": 0.061}}, "undoped_carriers_of_each_sign_per_cm3": {"300 K": 4.7e+18, "600 K": 1.6e+19, "900 K": 3.2e+19}, "fermi_level_below_the_valence_band_top_eV": {"300 K": [0.01, 0.04, 0.18, null], "600 K": [0.02, 0.04, 0.17, null], "900 K": [0.01, 0.03, 0.14, null]}, "conductivity_mass_in_electron_masses": {"300 K": [0.24, 0.25, 0.37, null], "600 K": [0.32, 0.32, 0.41, null], "900 K": [0.4, 0.41, 0.48, null]}, "seebeck_mass_in_electron_masses": {"300 K": [0.31, 0.33, 0.38, null], "600 K": [0.36, 0.36, 0.36, null], "900 K": [0.37, 0.37, 0.37, null]}, "highest_power_factor_over_relaxation_time_1e10_W_per_m_K2_s": {"300 K": 3.0, "600 K": 6.0, "900 K": 7.8}, "doping_at_that_power_factor_per_cm3": {"300 K": 3e+19, "600 K": 7e+19, "900 K": 1e+20}, "seebeck_coefficient_at_that_power_factor_microvolt_per_K": {"300 K": 96, "600 K": 106, "900 K": 98}, "with_a_coefficient_of_at_least_100_microvolt_per_K": {"highest_power_factor_over_relaxation_time_1e10_W_per_m_K2_s": {"300 K": 2.9, "900 K": 7.8}, "doping_at_that_power_factor_per_cm3": {"300 K": 3e+19, "900 K": 1e+20}, "seebeck_coefficient_at_that_power_factor_microvolt_per_K": {"300 K": 101, "900 K": 100}}, "gap_of_these_bands_eV": 0.03}, "structure": {"cell": {"a": 5.23, "c": 38.302}, "sites": [["Ba", "4c", 0, 0.5, 0], ["Ba", "4d", 0, 0.5, 0.25], ["Ba", "4e", 0, 0, 0.0836], ["Ba", "4e", 0, 0, 0.3404], ["Bi", "4e", 0, 0, 0.1787], ["Bi", "4e", 0, 0, 0.4329], ["O", "2a", 0, 0, 0], ["F", "4e", 0, 0, 0.2714]], "relaxed_in": "r²SCAN+rVV10", "starting_structure": "a calculated one, made by putting other elements into a structure from the Materials Project or the Crystallography Open Database and relaxing it with the learned potential PET-OMat"}, "ground_state": {"method": "r²SCAN+rVV10", "program": "dft", "energy_above_hull_meV_per_atom": 7, "magnetic_order": "none"}, "notes_on_the_results": {"notes": ["The undoped crystal's own electrons and holes change the coefficient by 10 μV/K or more up to 10¹⁹ per cm³ at 300 K, up to 10¹⁹ at 600 K and up to 10²⁰ at 900 K, and the second set's often at heavier doping and lower temperature too. Those values hang on the gap, and on giving electrons and holes the same relaxation time. r²SCAN usually makes a gap too narrow. HSE06 gives these bands a gap of 0.38 eV.", "The bands have a gap of 0.03 eV, against a gap of 0.55 eV without spin–orbit coupling. A narrow gap or an overlap can change much with the method, and these results with it.", "The sums count the calculated bands' states within 1.2 eV of the band edges, with BoltzTraP2's limit on the Fermi function's argument (fd._FD_XMAX) set to 60. For the second set, our script finds the mean squared velocity at each energy in bins of 0.005 meV, on up to eight randomly shifted k-meshes.", "BoltzTraP2 interpolated the bands from 207 k-points that symmetry leaves distinct, and misses further points near the edges by about 1 meV. The crystal's lattice planes lie up to 19.2 Å apart, so each k-point near a band edge was put on a line of 16 across the zone, at right angles to those planes. As a check, the sums were repeated with lines of half as many, and with a Fourier series that is smoother from one line to the next, and on a coarser mesh of the interpolated bands, each time with other random shifts. That changes the given tables of Seebeck coefficients and conductivities by 4% or less, with a coefficient's size taken as at least 86 μV/K and at most 500. Any that it changes by over 5%, or doesn't give, is null, as is an axis's coefficient wherever its conductivity is. So is any mass or power factor that rests on one, or itself changes by over 10%, or whose best doping isn't settled.", "A Seebeck coefficient is also null where the Fermi level would lie over 0.5 eV beyond the gap, which wasn't calculated.", "The values without an axis are for grains of all orientations side by side. It can conduct under 5% as well along c as it does at best, so the coefficient there is of little use, and a few carriers of the other sign can set it.", "The highest power factor is sought among the dopings of 10¹⁷ to 10²¹ per cm³ that give the coefficient the carriers' own sign, and leave the Fermi level within 0.5 eV of the gap. At 300 and 900 K its coefficient is under 100 μV/K in size, so the carriers' own conduction of heat would leave a poor thermoelectric."]}, "run_times": {"this_property": ["r²SCAN single point, 2 runs (15 atoms): 17 s (25 k-points) and 17 s (81 k-points) on 4 vCPUs (AMD EPYC).", "r²SCAN single point with band energies (15 atoms, 49 k-points, bands at 33 k-points): 11 s on 16 vCPUs (AMD EPYC).", "r²SCAN single point with band energies, 5 runs (15 atoms, 49 k-points): from 14 s (bands at 7 k-points) to 17 s (bands at 6 k-points) on 4 vCPUs (AMD EPYC), summing to 73 s.", "r²SCAN+SOC single point with band energies, 4 runs (15 atoms, 49 k-points): from 18 s (bands at 23 k-points) to 28 s (bands at 15 k-points) on 16 vCPUs, summing to 87 s.", "r²SCAN+SOC single point with band energies (15 atoms, 49 k-points, bands at 151 k-points): 3.5 min on 16 vCPUs (Intel Xeon).", "BoltzTraP2, band interpolation and Boltzmann transport, 4 runs (15 atoms, 13 bands): from 26 s (118 irreducible k-points) to 57 s (207 irreducible k-points) on 4 vCPUs (Intel Xeon), summing to 2.7 min.", "Together these used 1.7 vCPU-hours."]}}